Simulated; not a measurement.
{"formula": "Co3MnO8", "space_group": "P6_3mc", "property": "magnetocrystalline anisotropy and orbital moments", "method": {"name": "r²SCAN with spin–orbit coupling, by second variation with a local stand-in for r²SCAN's exchange–correlation kernel in the spins' response", "program": "dft", "known_error": "Our tests hardly cover such a crystal, and so don't give its error."}, "notes": ["Orbital moments are means over a site's atoms, within atomic spheres, in second variation, and positive where parallel to the atom's spin.", "The finest k-mesh has 800 points, with 131 empty bands and a smearing of 0.05 eV.", "The anisotropy is for 0 K, and includes the dipolar energy. We haven't tested the orbital moments against measurements.", "An element's sites are numbered as they come in the structure.", "The remaining notes are on the crystal's structure and ground state.", "In our tests on oxides, the gap in r²SCAN with a U missed measured ones by 0.5 eV on average, and was about as often too wide as too narrow.", "r²SCAN+U can choose the wrong magnetic order, or give one to a crystal that really has none."], "caution": "Some of these results are doubtful; see the notes after them.", "values": {"anisotropy_constant_MJ_per_m3": -0.23, "anisotropy_energy_meV_per_magnetic_atom": -0.041, "easy_plane_at_right_angles_to": "c", "direction_is_clear_of_the_known_error": false, "orbital_moments_μB": {"spins along c": {"Co": 0.017, "Mn": -0.013, "O3": 0.003}, "spins along a": {"Co": 0.04, "Mn": -0.015, "O3": 0.004}}}, "structure": {"cell": {"a": 5.559, "c": 8.557}, "sites": [["Co", "6c", 0.1673, 0.8327, 0], ["Mn", "2b", "1/3", "2/3", 0.2747], ["O", "2a", 0, 0, 0.1122], ["O", "2b", "1/3", "2/3", 0.8881], ["O", "6c", 0.1651, 0.8349, 0.3943], ["O", "6c", 0.4808, 0.5192, 0.1285]], "relaxed_in": "r²SCAN+U (U = 2.3 eV on Co and 1.7 eV on Mn)", "starting_structure": "a calculated one from the Materials Project"}, "ground_state": {"method": "r²SCAN+U", "program": "dft", "energy_above_hull_meV_per_atom": 153, "magnetic_order": "antiferromagnetic"}, "notes_on_the_results": {"notes": ["In the calculated order, spins are parallel out to 2.84 Å, and opposed in all of the Co–Mn pairs at 3.38 Å and in all of the Co–Co pairs at 4.57 Å. The real crystal's pattern can be another.", "These values may be far off, even in sign, since it is an insulator whose Co has 3 of one spin's d orbitals, and 2 of the other's, over 80% full.", "Spin–orbit coupling is added to the collinear state by second variation. In r²SCAN the spin moments within atomic spheres are Co ±0.70, Mn ±2.48, O1 ±0.10, O2 ±0.07, O3 ±0.20 μB. This calculation leaves out the U, so its moments and gap differ from the ground state's. The magnetic atoms are taken to be those of Co and Mn. Without spin–orbit coupling, and on a rough k-mesh, the gap is about 0.3 eV.", "The spins come out lying in the plane at right angles to c. Along c they cost 0.041 meV per magnetic atom more, so K = −0.229 MJ/m³, to within about 0.008 from the k-points and their smearing. K is less than semilocal functionals usually miss by in an insulator, so which direction is easier isn't settled.", "In meV per magnetic atom, the energy along a less that along c is made of −0.0356 from spin–orbit coupling in second variation and −0.0053 from the dipolar fields of every atom's moment, an anion's too (without a sample's shape). Half the change in each element's spin–orbit energy is Co −0.0325, Mn −0.0133, O +0.0034. That splits what two elements cause together equally between them, and would add up to the first part if second order were exact.", "The DFT code's own check of how the spins respond is poor here, so second variation may be far off a self-consistent result."]}, "run_times": {"this_property": ["r²SCAN single point with force-theorem magnetic anisotropy (24 atoms, 48 k-points, spin-polarised): 2.0 min on 4 vCPUs (AMD EPYC).", "r²SCAN single point with force-theorem magnetic anisotropy, 2 runs (24 atoms, 100 k-points, spin-polarised): 82 s and 2.8 min (800-point k-mesh for the non-self-consistent bands) on 16 vCPUs (AMD EPYC).", "pymatgen, Ewald sums of magnetic dipoles: 1 s on 4 vCPUs (Intel Xeon).", "Together these used 75 vCPU-minutes."]}}